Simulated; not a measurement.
{"material": "amorphous SiO₂/largely crystalline HfO₂ with an oxide layer of 50% Dy and 50% Ge", "family": "dipole layers between amorphous silica and largely crystalline hafnia", "design": {"dopant": "Ge", "codopant": "Dy", "share": 50}, "added_cations_1e14_per_cm2": {"Dy": 3.63, "Ge": 3.63}, "method": "Learned potentials made this structure. NEP89 quenched the two films, and PET-MAD relaxed them, and then, with every mass set to 25 u, melted the middle of the stack at 5000 K, held it at 3200 K for 4.5 ps, cooled it to 1400 K in 9 ps and then to 100 K, and relaxed it. r²SCAN in our DFT code at 500 eV (PAW, Γ point, dipole correction) then relaxed it for up to 12 steps, towards 0.12 eV/Å. Atoms tagged 0 stayed where the potentials put them, and those tagged 2 moved as one body. The undoped stacks' and crystalline oxides' values were calculated beforehand in our DFT code, with the same PAW files. A threshold shift is the vacuum step of a blank, which is the same stack with a layer of HfO₂, less this stack's. The learned potential is poor for open 4f shells, so it melted Y in place of Dy, and only the DFT relaxation tells the two apart. There Dy is trivalent, with its 4f electrons held in the core, so their levels are left out of the gap.", "check_against_measurements": "This method missed its check: for six elements, differences between mean shifts were 0.32 V off, where 0.25 was allowed and predicting no change gives 0.44. That supports a large change's direction, and not its size. The other quantities are unchecked. Measured with Dy alone, in other stacks: about −0.25 V from a 1 nm cap, of which an unknown share reached the interface (Van Elshocht et al., Journal of Vacuum Science and Technology B 27, 209, 2009). No measured shift was compared for Ge.", "limits": "There is no silicon channel, gate metal or fixed charge, and the layer was put at the interface by hand. The potentials have no explicit long-range electrostatics. PET-MAD's energies favour large dipoles more than r²SCAN's do, so it probably exaggerates differences between layers. The slab's free faces can set its gap. The melt's height is fixed by an assumed volume for each oxide, which the added thickness mostly repeats.", "note": "This is one small glass. Its step scatters from glass to glass by 0.6 to 1.2 V, depending on the layer, so only the mean of many is a prediction. A state's shares are as our DFT code divides it among the atoms, and another division would give other shares.", "caution": "Some of these results are doubtful; see the notes after them.", "zero_of_the_shifts": "The blank only adds HfO₂ to HfO₂, which should shift nothing, yet its vacuum step lies 0.26 ± 0.05 V from that of the stack with no layer, for an unknown cause. So the zero of these shifts is unsure by about that much, and those from the blank were mostly more negative than the measured ones. This layer's mean shift is negative from the blank and positive from the stack with no layer, so the calculation doesn't show which way it moves a threshold.", "threshold_shift_of_all_cells_V": {"mean": -0.188, "standard_error": 0.068, "cells": 127, "mean_from_the_stack_with_no_layer": 0.074}, "r2SCAN": {"vacuum_step_hafnia_less_silica_eV": -0.902, "slab_gap_eV": 4.17, "highest_filled_state_shares": {"Si": 0.0, "O": 0.95, "Hf": 0.05, "Ge": 0.0, "Dy": 0.0}, "lowest_empty_state_shares": {"Si": 0.05, "O": 0.58, "Hf": 0.17, "Ge": 0.13, "Dy": 0.08}, "threshold_shift_V": -1.403, "largest_force_left_eV_per_angstrom": 0.092, "dopants": {"Dy": {"effective_coordination_number": 4.99, "oxygen_bond_angstrom": 2.234, "share_of_its_oxygens_on_Si": 0.39, "share_of_its_oxygens_on_Hf": 0.5}, "Ge": {"effective_coordination_number": 4.2, "oxygen_bond_angstrom": 1.776, "share_of_its_oxygens_on_Si": 0.33, "share_of_its_oxygens_on_Hf": 0.47}}, "Si_O_Si_bridges": 40, "oxygens_on_one_Si": 17, "O_O_bonds": 0}, "structure_from_the_learned_potentials": {"cell_angstrom": [10.5, 10.5, 29.0], "elements": "Si O Si Si Si O O Si O O Si O O O O O Si O Si O O O O Si O Si Si O O O O Si O O O Si Si Si O O O Si Si Si Si O Si O O O O O O Si O O Si O O O O O O O O O Si O O Si O O Hf Hf O O O O Hf O Hf O O O O O O O Hf O O O O Hf Hf O O O Hf Hf O O Hf Hf O O O Hf O O O O O O O Hf Hf O Hf O O O O O O O O Hf O Hf O Hf Hf O O Hf O Hf O Hf O Hf Hf O O O O O O O O Ge Ge O O Dy O O Ge O Dy O Dy Dy Ge O", "tags": "0001010000011000011101010110001101000011101101101010110000110100111010112122212111221112112122221221222122112211222122111122111212112112212211111111111111111111111111", "positions_angstrom": [[4.517, 4.554, 6.121], [3.075, 4.313, 6.815], [4.161, 9.939, 6.138], [9.811, 8.086, 12.489], [8.043, 7.101, 6.204], [4.394, 0.693, 10.157], [4.951, 3.144, 5.465], [3.866, 0.668, 8.619], [1.1, 3.578, 8.481], [8.564, 9.489, 8.57], [5.426, 1.963, 6.482], [9.652, 0.148, 10.532], [3.192, 5.503, 16.464], [9.339, 2.092, 8.21], [1.422, 2.11, 6.374], [8.844, 5.83, 5.608], [1.598, 0.598, 6.955], [10.053, 9.708, 13.029], [4.465, 1.524, 11.577], [8.896, 8.244, 11.12], [9.036, 8.365, 6.266], [5.079, 7.41, 12.039], [6.899, 2.22, 7.047], [0.171, 3.859, 18.926], [2.257, 0.732, 8.433], [4.318, 6.853, 10.705], [9.46, 9.163, 9.878], [7.51, 6.721, 7.702], [4.508, 1.939, 7.836], [8.569, 0.456, 6.313], [3.076, 7.981, 10.388], [1.572, 8.421, 10.784], [5.689, 4.797, 7.228], [1.344, 5.936, 14.77], [2.621, 10.382, 5.919], [6.006, 6.187, 8.001], [9.541, 4.578, 6.323], [8.461, 1.982, 6.828], [3.42, 5.582, 11.039], [5.444, 6.433, 9.565], [0.468, 8.547, 9.573], [9.264, 9.726, 7.103], [4.984, 7.948, 13.582], [5.762, 0.355, 13.989], [1.624, 3.633, 6.928], [5.761, 1.087, 12.524], [0.081, 0.246, 11.818], [5.227, 0.574, 5.667], [9.226, 7.388, 13.78], [0.638, 4.596, 6.064], [1.588, 3.733, 11.567], [5.017, 7.252, 7.28], [0.363, 8.698, 16.321], [6.708, 1.748, 16.466], [9.304, 4.631, 7.957], [4.519, 5.859, 5.13], [5.155, 7.275, 5.653], [0.322, 10.137, 7.147], [0.796, 7.572, 11.972], [4.487, 3.126, 11.283], [6.736, 7.377, 5.269], [0.109, 2.365, 17.847], [4.384, 8.617, 5.232], [4.37, 9.854, 7.778], [1.527, 9.959, 11.489], [9.792, 3.398, 10.422], [0.071, 3.314, 11.854], [8.979, 3.137, 5.806], [5.956, 9.266, 13.699], [10.008, 3.449, 8.842], [3.138, 1.267, 12.415], [9.753, 4.155, 12.909], [3.703, 2.839, 22.349], [1.921, 6.295, 19.778], [8.947, 1.428, 21.864], [3.706, 1.467, 23.824], [1.956, 3.957, 22.047], [2.782, 2.094, 18.099], [0.205, 2.842, 22.345], [7.284, 2.526, 20.238], [5.451, 1.697, 19.684], [5.884, 5.913, 17.429], [5.452, 1.428, 21.863], [3.701, 6.727, 23.795], [1.608, 4.515, 18.434], [1.981, 7.591, 18.203], [7.071, 0.09, 19.538], [1.958, 9.214, 22.035], [5.48, 6.552, 19.664], [5.448, 3.406, 18.473], [7.204, 4.287, 23.868], [1.859, 10.208, 18.391], [3.7, 4.285, 23.87], [0.207, 8.097, 22.316], [5.452, 5.435, 23.433], [8.952, 3.954, 22.053], [7.258, 7.79, 20.204], [3.71, 9.523, 23.854], [8.957, 0.172, 23.441], [0.177, 9.015, 18.468], [5.452, 3.955, 22.058], [0.206, 4.287, 23.862], [7.207, 8.094, 22.32], [3.577, 4.003, 17.893], [0.203, 6.727, 23.787], [5.449, 6.682, 21.841], [3.667, 2.626, 20.295], [7.378, 8.892, 18.465], [5.461, 9.212, 22.038], [1.956, 6.687, 21.837], [5.476, 1.036, 17.326], [0.764, 3.612, 15.409], [7.201, 1.469, 23.825], [0.208, 9.524, 23.854], [0.206, 1.468, 23.815], [8.767, 1.23, 19.426], [3.708, 8.094, 22.317], [7.201, 6.727, 23.796], [7.216, 4.227, 17.677], [3.622, 7.761, 20.253], [7.837, 2.06, 17.645], [0.308, 7.801, 20.171], [8.948, 6.683, 21.838], [7.21, 9.524, 23.859], [3.958, 0.175, 19.697], [3.799, 5.445, 19.397], [8.958, 10.103, 17.805], [1.955, 5.435, 23.426], [10.452, 0.132, 19.829], [7.201, 2.841, 22.351], [0.26, 2.706, 20.15], [3.505, 0.984, 16.566], [8.954, 5.435, 23.428], [7.269, 8.374, 16.383], [7.116, 5.32, 19.579], [5.459, 0.173, 23.442], [1.96, 1.43, 21.862], [8.918, 6.243, 19.81], [8.956, 9.212, 22.036], [1.959, 0.173, 23.44], [3.416, 3.085, 15.992], [1.94, 1.241, 19.738], [3.562, 9.038, 18.658], [3.437, 8.36, 13.951], [9.208, 4.467, 18.381], [7.974, 5.573, 16.021], [5.433, 8.235, 18.462], [4.334, 0.625, 14.697], [6.5, 3.261, 15.995], [0.203, 1.718, 12.374], [3.388, 4.399, 13.663], [0.368, 2.022, 16.106], [6.639, 6.748, 16.049], [6.914, 0.751, 15.12], [9.568, 1.168, 15.409], [2.455, 10.383, 13.728], [5.578, 6.85, 14.644], [9.008, 7.583, 18.349], [3.218, 4.138, 11.964], [1.714, 0.931, 15.57], [2.295, 7.541, 15.942], [0.163, 5.22, 20.112], [9.769, 5.342, 14.618], [9.084, 9.58, 15.485], [2.448, 4.462, 15.164], [3.563, 9.39, 16.647]]}, "structure_after_r2SCAN": {"cell_angstrom": [10.5, 10.5, 29.0], "elements": "Si O Si Si Si O O Si O O Si O O O O O Si O Si O O O O Si O Si Si O O O O Si O O O Si Si Si O O O Si Si Si Si O Si O O O O O O Si O O Si O O O O O O O O O Si O O Si O O Hf Hf O O O O Hf O Hf O O O O O O O Hf O O O O Hf Hf O O O Hf Hf O O Hf Hf O O O Hf O O O O O O O Hf Hf O Hf O O O O O O O O Hf O Hf O Hf Hf O O Hf O Hf O Hf O Hf Hf O O O O O O O O Ge Ge O O Dy O O Ge O Dy O Dy Dy Ge O", "tags": "0001010000011000011101010110001101000011101101101010110000110100111010112122212111221112112122221221222122112211222122111122111212112112212211111111111111111111111111", "positions_angstrom": [[4.517, 4.554, 6.121], [3.075, 4.313, 6.815], [4.161, 9.939, 6.138], [9.952, 8.066, 12.407], [8.043, 7.101, 6.204], [4.44, 0.644, 10.121], [4.951, 3.144, 5.465], [3.866, 0.668, 8.619], [1.1, 3.578, 8.481], [8.564, 9.489, 8.57], [5.426, 1.963, 6.482], [9.726, 0.14, 10.489], [3.52, 5.43, 16.224], [9.339, 2.092, 8.21], [1.422, 2.11, 6.374], [8.844, 5.83, 5.608], [1.598, 0.598, 6.955], [10.197, 9.685, 12.937], [4.572, 1.562, 11.476], [8.988, 8.218, 11.078], [9.036, 8.365, 6.266], [5.209, 7.357, 11.921], [6.899, 2.22, 7.047], [0.528, 3.774, 18.679], [2.257, 0.732, 8.433], [4.364, 6.851, 10.637], [9.517, 9.159, 9.841], [7.51, 6.721, 7.702], [4.508, 1.939, 7.836], [8.569, 0.456, 6.313], [3.174, 8.015, 10.291], [1.668, 8.446, 10.677], [5.689, 4.797, 7.228], [1.62, 5.869, 14.598], [2.621, 10.382, 5.919], [6.006, 6.187, 8.001], [9.541, 4.578, 6.323], [8.461, 1.982, 6.828], [3.414, 5.611, 10.925], [5.499, 6.395, 9.541], [0.529, 8.562, 9.495], [9.264, 9.726, 7.103], [5.184, 7.948, 13.433], [5.966, 0.332, 13.789], [1.624, 3.633, 6.928], [5.898, 1.107, 12.352], [0.191, 0.254, 11.747], [5.227, 0.574, 5.667], [9.428, 7.375, 13.726], [0.638, 4.596, 6.064], [1.673, 3.703, 11.431], [5.017, 7.252, 7.28], [0.718, 8.632, 16.066], [6.972, 1.714, 16.214], [9.304, 4.631, 7.957], [4.519, 5.859, 5.13], [5.155, 7.275, 5.653], [0.322, 10.137, 7.147], [0.929, 7.578, 11.869], [4.58, 3.137, 11.067], [6.736, 7.377, 5.269], [0.37, 2.289, 17.611], [4.384, 8.617, 5.232], [4.37, 9.854, 7.778], [1.639, 9.985, 11.378], [9.806, 3.394, 10.414], [0.168, 3.308, 11.797], [8.979, 3.137, 5.806], [6.172, 9.249, 13.464], [10.008, 3.449, 8.842], [3.251, 1.363, 12.34], [9.893, 4.179, 12.854], [4.093, 2.708, 22.1], [2.272, 6.197, 19.533], [9.336, 1.298, 21.615], [4.095, 1.336, 23.575], [2.346, 3.826, 21.798], [3.084, 2.069, 17.895], [0.594, 2.712, 22.096], [7.687, 2.438, 19.963], [5.836, 1.601, 19.428], [6.124, 5.814, 17.245], [5.841, 1.298, 21.614], [4.091, 6.596, 23.546], [1.941, 4.452, 18.152], [2.338, 7.517, 17.964], [7.44, 0.014, 19.267], [2.348, 9.083, 21.786], [5.827, 6.443, 19.421], [5.788, 3.334, 18.268], [7.593, 4.157, 23.619], [2.256, 10.155, 18.102], [4.09, 4.154, 23.621], [0.596, 7.966, 22.067], [5.841, 5.304, 23.184], [9.342, 3.823, 21.804], [7.645, 7.682, 19.955], [4.099, 9.392, 23.605], [9.346, 0.042, 23.192], [0.556, 8.934, 18.21], [5.841, 3.824, 21.809], [0.595, 4.156, 23.613], [7.596, 7.963, 22.071], [3.932, 3.946, 17.64], [0.592, 6.596, 23.538], [5.839, 6.551, 21.592], [4.05, 2.499, 20.063], [7.74, 8.806, 18.246], [5.85, 9.081, 21.79], [2.346, 6.556, 21.588], [5.756, 1.0, 17.092], [1.034, 3.532, 15.186], [7.59, 1.338, 23.576], [0.598, 9.394, 23.605], [0.595, 1.337, 23.566], [9.16, 1.157, 19.128], [4.097, 7.964, 22.068], [7.59, 6.596, 23.547], [7.545, 4.138, 17.472], [3.989, 7.65, 20.007], [8.135, 1.984, 17.37], [0.683, 7.698, 19.916], [9.337, 6.553, 21.589], [7.6, 9.393, 23.61], [4.332, 0.08, 19.418], [4.138, 5.34, 19.184], [9.322, 10.022, 17.557], [2.345, 5.304, 23.177], [10.831, 0.035, 19.552], [7.591, 2.71, 22.102], [0.664, 2.611, 19.894], [3.756, 0.867, 16.418], [9.343, 5.304, 23.179], [7.56, 8.296, 16.185], [7.485, 5.241, 19.332], [5.848, 0.042, 23.194], [2.349, 1.3, 21.613], [9.294, 6.159, 19.554], [9.346, 9.081, 21.787], [2.349, 0.042, 23.191], [3.677, 2.99, 15.769], [2.337, 1.145, 19.513], [3.934, 8.926, 18.418], [3.639, 8.367, 13.768], [9.574, 4.406, 18.116], [8.208, 5.533, 15.861], [5.804, 8.144, 18.245], [4.543, 0.55, 14.516], [6.766, 3.235, 15.775], [0.297, 1.72, 12.307], [3.621, 4.345, 13.461], [0.611, 1.95, 15.874], [6.864, 6.692, 15.878], [7.148, 0.727, 14.868], [9.819, 1.099, 15.166], [2.642, 10.356, 13.581], [5.753, 6.863, 14.52], [9.394, 7.51, 18.092], [3.31, 4.117, 11.787], [1.96, 0.847, 15.414], [2.633, 7.466, 15.709], [0.522, 5.11, 19.88], [10.041, 5.33, 14.556], [9.383, 9.49, 15.3], [2.717, 4.378, 14.974], [3.942, 9.273, 16.425]]}, "notes_on_the_results": {"known_limit": "Where our DFT code holds a lanthanide's 4f shell in the core, it uses pslibrary's PAW files with an added f projector. That projector was set by agreement with VASP, so a repeat in VASP isn't wholly independent. "}, "run_times": ["melt and quench of 2 cells with the learned potential PET-MAD, 64 runs (166 atoms): 1,964 to 5,375 s each on 4 vCPUs (AMD EPYC, Intel Xeon).", "r²SCAN relaxation in our DFT code, 128 runs (166 atoms): 105 to 1,311 s each on 16 vCPUs (AMD EPYC, Intel Xeon).", "HSE06 single point in our DFT code, 4 runs (166 atoms): 472 to 553 s each on 16 vCPUs (AMD EPYC)."]}